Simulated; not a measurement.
{"formula": "ThOS", "space_group": "P4/nmm", "property": "an insulator's band gap by Slater's half-occupation idea, a semilocal stand-in for GW", "method": {"name": "the DFT-1/2 method, starting from the crystal as relaxed in r²SCAN", "program": "VASP 6.6.1; Quantum ESPRESSO 7.5 for the free atoms' tabulated potentials", "run_in": "PBEsol-1/2", "in_general": "Ferreira, Marques and Teles's method (2008) adds to PBEsol the change in an atom's potential on losing half an electron, cut off to give the widest gap. It is self-consistent, without spin–orbit coupling. Against Tran and Blaha's measured gaps (2017), ours average 0.3 eV too wide for 32 semiconductors (at worst 1.0), and too narrow for five wide-gap oxides (0.5), seven wide-gap halides (1.0), and copper(I) oxide and halides (0.9). Quantum ESPRESSO's atomic code gives that change in the potential, and VASP the levels. Our own scripts trim the change, add it to the PAW data, choose the shells and radii, and find the band edges.", "caveats": ["Its base functional and its rule for d shells were kept here partly because the alternatives overshot measured gaps further, and this crystal may have been among those compared."]}, "values": {"band_gap_in_PBEsol-1/2_in_eV": 2.7, "excess_of_the_least_direct_gap_over_the_band_gap_in_PBEsol-1/2_in_eV": 0}, "structure": {"origin_choice": 2, "cell": {"a": 3.977, "c": 6.772}, "sites": [["Th", "2c", 0.25, 0.25, 0.1995], ["O", "2a", 0.75, 0.25, 0], ["S", "2c", 0.25, 0.25, 0.6393]], "relaxed_in": "r²SCAN", "starting_structure": "a measured one from the Crystallography Open Database"}, "notes_on_the_results": {"notes": ["Band gap in PBEsol-1/2, by VASP, on the structure that r²SCAN gave: 2.70 eV, direct, at Γ.", "In plain PBEsol, the valence top's projection on the atoms' orbitals is 71% S p and 19% O p. O 2p held at least a quarter of the top at a later stage, once another shell had been corrected. Half an electron was taken from each of S 3p and O 2p.", "The radii were scanned on a coarser k-mesh, where plain PBEsol gives a gap of 1.02 eV. Each shell was scanned with the other kept shells corrected. With S 3p's potential cut off at 1.60, 1.88 and 2.20 Å, the gap is 2.52, 2.70 and 2.52 eV, against 1.21 without it, so 1.87 Å was taken, at the peak of a curve through those. With O 2p's potential cut off at 1.18, 1.38 and 1.62 Å, the gap is 2.67, 2.70 and 2.66 eV, against 2.34 without it, so 1.38 Å was taken.", "With the correction, the projection is 78% S p and 14% O p at the valence top, and 46% Th d and 43% Th f at the conduction bottom.", "Band gap in r²SCAN itself, by our DFT code in the ground state: 1.53 eV, direct, at Γ."]}, "run_times": {"this_calculation": ["VASP, PBEsol-1/2 ground state and band-edge search, with the coarser runs that choose the correction (6 atoms, 96 k-points): 2.9 min on 16 vCPUs (AMD EPYC)."]}}